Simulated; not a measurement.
{"formula": "In5Se8", "space_group": "F-43m", "property": "band gap", "method": {"name": "HSE06, without phonons or spin–orbit coupling", "program": "dft", "known_error": "In our tests HSE06 and r²SCAN disagreed on which magnets are half-metals, as on Co₂MnSi and Co₂FeSi, and we have no test of one spin's gap against measurement."}, "notes": ["HSE06 exaggerates a metal's splitting of the spins, and can make a half-metal of one that really has no such gap, or no moments.", "The calculation keeps the crystal's symmetry, so it could miss a gap that needs orbitals or charges to order, or atoms to pair."], "caution": "Some of these results are doubtful; see the notes after them.", "values": {"band_gap_eV": 0.0, "gap_of_one_spin_eV": 0.92, "sizes_of_the_largest_moments_within_atomic_spheres_μB": {"Se": 0.15}}, "structure": {"cell": {"a": 11.156}, "sites": [["In", "4a", 0, 0, 0], ["In", "16e", 0.3845, 0.3845, 0.3845], ["Se", "16e", 0.1346, 0.1346, 0.1346], ["Se", "16e", 0.6261, 0.6261, 0.6261]], "relaxed_in": "r²SCAN+rVV10", "starting_structure": "a calculated one from the Alexandria database"}, "ground_state": {"method": "r²SCAN+rVV10", "program": "dft", "energy_above_hull_meV_per_atom": 62, "band_gap_eV": 0.0, "magnetic_order": "ferromagnetic", "kind_of_order_is_decided_in_this_method": false}, "notes_on_the_results": {"notes": ["It is a half-metal in HSE06: the majority spin has a gap of 0.92 eV, with the Fermi level about 0.1 eV above the gap's lower edge.", "In r²SCAN+rVV10 it isn't a half-metal.", "HSE06's run for the gap ends with other moments than the ground state's: the net moment per formula unit goes from 0.52 to 1.00 μB.", "The remaining notes are on the crystal's structure and ground state.", "The magnetic order is undecided, since no order with opposed spins was tried. DFT often gives a metal weak moments that the real one lacks, so this one's may not be real."]}, "run_times": {"this_property": ["HSE06 single point with band energies (13 atoms, 4×4×4 k-mesh, bands at 5 k-points, spin-polarised): 3.0 min on 16 vCPUs (AMD EPYC)."]}}